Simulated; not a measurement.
{"formula": "Y2ZrAl", "space_group": "Imm2", "property": "plasma frequency and Fermi velocity", "method": {"name": "r²SCAN", "program": "The DFT code and BoltzTraP2 26.3.1", "known_error": "In our tests on 28 metals, its plasma frequencies missed the measured ones by 13% in the median and were mostly too high, most of all in the magnets Fe and FeSn, at 1.7 and 2.6 times the measured."}, "notes": ["BoltzTraP2 interpolated the bands from 322 irreducible k-points. The sums over the Fermi surface are at 300 K, without spin–orbit coupling. The plasma frequency is Drude's, unscreened. All electrons are taken to have one mean free path λ, which isn't calculated. Correlations that make electrons heavier are left out."], "values": {"plasma_frequency_eV": 3.11, "rms_fermi_velocity_1e5_m_per_s": 3.72, "resistivity_times_mean_free_path_1e-16_ohm_m2": 19.7, "lowest_plasma_frequency_eV": 2.49, "highest_plasma_frequency_eV": 3.49, "resistivity_times_mean_free_path_along_best_axis_1e-16_ohm_m2": 16.3, "resistivity_times_mean_free_path_along_worst_axis_1e-16_ohm_m2": 28.6}, "structure": {"cell": {"a": 3.593, "b": 5.209, "c": 11.039}, "sites": [["Y", "2a", 0, 0, 0], ["Y", "2b", 0, 0.5, 0.2124], ["Zr", "2a", 0, 0, 0.4304], ["Al", "2b", 0, 0.5, 0.7268]], "relaxed_in": "r²SCAN", "starting_structure": "a calculated one from the Alexandria database"}, "ground_state": {"method": "r²SCAN", "program": "dft", "energy_above_hull_meV_per_atom": 124, "magnetic_order": "none"}, "notes_on_the_results": {"notes": ["The plasma frequency is 3.49 eV along a, 3.25 along b and 2.49 along c, with a root mean square of 3.11. On their own k-mesh, these sums have 0.69 states per eV and atom at the Fermi level.", "The resistivity times λ is 16.3 × 10⁻¹⁶ Ω m² along a, 18.0 along b and 28.6 along c, with a harmonic mean of 19.7."]}, "run_times": {"this_property": ["r²SCAN single point with band energies, 3 runs (4 atoms, 480 k-points): from 10 s (bands at 322 k-points) to 21 s (bands at 320 k-points) on 4 vCPUs (AMD EPYC), summing to 45 s.", "BoltzTraP2, band interpolation and Boltzmann transport, 2 runs (4 atoms, 4 bands): 4 s (162 irreducible k-points) and 4 s (322 irreducible k-points) on 4 vCPUs (AMD EPYC).", "Together these used 3.5 vCPU-minutes."]}}